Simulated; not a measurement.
{"formula": "GdPdZn", "space_group": "P-62m", "property": "magnetic ground state among collinear orders", "method": {"name": "r²SCAN", "program": "dft", "known_error": "On compounds whose moments are Gd's in our tests, it told rightly whether a magnet has a net moment or is an antiferromagnet in 74 of 88, and gave a net moment to 14 of the 68 antiferromagnets. Its competing phases and elements may have used one too. Put on one zero, their energies agreed within 0.13 meV per atom in nine of ten, but about one magnetic run in fifty ended in another state."}, "notes": ["The moments are spins alone, and a site's is that within a sphere whose radius is about 0.4 of its atom's shortest bond.", "A label such as Pd1 counts that element's sites, in the structure's order.", "A real form can lie above another if it is made at high pressure or temperature. DFT can also misrank two forms, as r²SCAN puts rutile above anatase, and hcp Co above bcc.", "r²SCAN can choose the wrong magnetic order in a metal."], "caution": "Some of these results are doubtful; see the notes after them.", "values": {"magnetic_order": "antiferromagnetic", "kind_of_order_is_decided_in_this_method": true, "net_moment_μB_per_formula_unit": 0.0, "site_moments_μB": {"Gd": [7.11, -7.11], "Pd1": [0.04, -0.04]}, "list_of_orders": [{"order": "parallel spins", "energy_meV_per_magnetic_atom": 0}, {"order": "the ground state's order (spins opposed in 2/3 of the Gd–Gd pairs at 3.81 Å, all at 3.93 Å, 2/3 at 5.13 Å and 2/3 at 7.26 Å)", "energy_meV_per_magnetic_atom": 1.5}, {"order": "spins opposed in 2/3 of the Gd–Gd pairs at 3.81 Å, all at 3.93 Å, 2/3 at 5.13 Å and none at 7.26 Å", "energy_meV_per_magnetic_atom": 4.6}, {"order": "spins opposed in 1/3 of the Gd–Gd pairs at 3.81 Å, all at 3.93 Å, 2/3 at 5.13 Å and 2/3 at 7.26 Å", "energy_meV_per_magnetic_atom": 7.2}]}, "structure": {"cell": {"a": 7.306, "c": 3.866}, "sites": [["Gd", "3f", 0.4068, 0, 0], ["Pd", "1a", 0, 0, 0], ["Pd", "2d", "1/3", "2/3", 0.5], ["Zn", "3g", 0.753, 0, 0.5]], "relaxed_in": "r²SCAN", "starting_structure": "a calculated one from the Materials Project"}, "ground_state": {"method": "r²SCAN", "program": "dft", "energy_above_hull_meV_per_atom": 10}, "notes_on_the_results": {"notes": ["By their coarse meshes of k-points, the list's energies can be several meV off.", "The crystal lies 10 meV per atom above another structure of this formula, one built by analogy with a form of CePdZn, in space group Pnma.", "Spins are opposed in 2/3 of the Gd–Gd pairs at 3.84 Å and in all at 3.87 Å.", "This is the lowest state found from ten collinear starts. The list's distances and energies, per Gd, are from rougher runs with fewer k-points, on the structure relaxed from parallel spins. With the two compared states relaxed and with the full k-points, this state lies 5.1 meV per Gd below parallel spins. The list leaves out further states, from +9.8 up.", "By our own fit to the orders' energies, the couplings compete. So a non-collinear order, which this search leaves out, may be lower."]}}